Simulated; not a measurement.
{"formula": "ErMoO4F", "space_group": "P2_1/c", "property": "point defect", "of": {"defect": "O vacancy", "site": ["O", "4e", 0.3081, 0.2219, 0.2945]}, "method": {"name": "r²SCAN supercell at one k-point, searched from several starting structures in PBEsol, corrected for its size, and set against HSE06's band edges", "program": "VASP 6.6.1, with our DFT code for the band edges and the permittivity, and pydefect 0.10.1 for the correction", "known_error": "Seven anion vacancies' levels were 0.6 eV from measured ones on average; formation energies were 0.5 eV off for Schottky and Frenkel pairs, nearly all in halides, and a like calculation of neutral oxygen vacancies was 0.8 eV off."}, "notes": ["Only the nearest neighbours are listed, so longer bonds may be left out.", "The remaining notes are on the crystal's structure and ground state.", "Er is calculated as trivalent, with its 4f electrons held in the core, so their moment and levels are left out. Its PAW file is pslibrary's, regenerated with an added f projector that was set by agreement with VASP.", "The gap in r²SCAN is usually too narrow, but the 4f levels that are left out, above all Pr's and Tb's, can really lie inside a wide gap, and make the real one narrower still."], "caution": "Some of these results are doubtful; see the notes after them.", "values": {"stable_charges": null, "transition_levels": null, "formation_energy_with_fermi_level_at_valence_band_top_eV": null, "formation_energy_with_fermi_level_in_mid_gap_eV": null}, "structure": {"cell": {"a": 5.161, "b": 12.183, "c": 6.587, "beta": 113.22}, "sites": [["Er", "4e", 0.1388, 0.0506, 0.3006], ["Mo", "4e", 0.4221, 0.1437, 0.871], ["O", "4e", 0.1905, 0.0651, 0.9625], ["O", "4e", 0.2602, 0.6536, 0.4039], ["O", "4e", 0.3081, 0.2219, 0.2945], ["O", "4e", 0.4976, 0.069, 0.6628], ["F", "4e", 0.0427, 0.5984, 0.9623]], "relaxed_in": "r²SCAN", "starting_structure": "a calculated one from the Materials Project"}, "ground_state": {"method": "r²SCAN", "program": "our DFT code", "energy_above_hull_meV_per_atom": 0, "magnetic_order_without_4f_moments": "none"}, "notes_on_the_results": {"notes": ["Charges from +2 to 0 were calculated, in a supercell of 84 atoms whose images lie 9.8 Å apart. There, at one mean-value k-point, away from Γ, VASP relaxed eight defect structures with PBEsol, and then, with r²SCAN, the best at each charge that the defect held. A relaxation stops, often at its first step in the second functional, once it is predicted to gain under 4 meV more in the first or 8 meV in the second, and that gain is counted. One that runs out of steps may have up to 50 meV left. The size correction (after Kumagai and Oba) uses a static permittivity of 8.9 to 11.6 by axis. Of three sites it is on the one that is lowest at a charge of +2, by 0.10 and 0.12 eV in PBEsol. Its other charges were started only there, and on another site its levels may differ. Of the four sites that O has, only three were calculated.", "The band edges are HSE06's, by our DFT code, 5.2 eV apart. Aligned by the mean electrostatic potential, HSE06's valence-band top lies 0.72 eV below r²SCAN's, and its conduction-band bottom 0.38 eV above r²SCAN's, whose gap is 4.14 eV with the supercell's settings. The 4f electrons of Er are held in the core, so any band edge, level or trapping that they would bring is left out. Unless it is said below, a deep level stays put while those edges move, so its depth changes by that edge's shift.", "The defect's levels aren't settled, since the perfect crystal itself may gain by the distortion that the defect sets off.", "What follows is what came out all the same, and none of it is settled. As the Fermi level rises through the gap, the defect's charge goes from +2 to +1, then 0. (+2/+1) lies 3.36 eV above the valence-band top and 1.88 eV below the conduction-band bottom. (+1/0) lies 4.51 eV above the valence-band top and 0.73 eV below the conduction-band bottom.", "At a charge of +2, one F atom nearby moves 2.9 Å, into the empty site, and then has 1 Mo at 1.88 Å and 1 Er at 2.35 Å, while one other F atom moves 1.8 Å towards the site. At a charge of +1, with one unpaired electron and 79% of the atoms' spin on one Mo, one F atom nearby moves 2.8 Å, into the empty site, and then has 1 Mo at 1.99 Å and 1 Er at 2.32 Å, while one other F atom moves 1.7 Å towards the site. At a charge of 0, its nearest Mo (at first 1.75 Å away) moves about 0.05 Å outwards.", "Formation energy, not settled: 0.30 eV with the Fermi level in mid-gap (−4.94 eV at the valence-band top and 2.93 eV at the conduction-band bottom), under the conditions of growth that favour the defect most, with a chemical potential, counted from the element at 0 K, of −2.46 eV for O, in equilibrium with solid MoO₂ from the Materials Project, solid Er₃O₂F₅ from the Materials Project and solid Er₂MoO₆ from the Materials Project. Under the conditions that favour it least, it costs 1.36 eV more. Where the energy is below zero, the defect would form until it had moved the Fermi level.", "At a charge of +1 the defect can capture a hole from the valence-band top, which frees 3.36 eV. Its luminescence isn't settled, since its levels aren't, so these numbers are only for information. The atoms then move, by 6.4 amu^½ Å in mass-weighted distance, and give 1.20 eV to phonons, so the emission peaks at 2.16 eV. Of that relaxation, 0.25 eV is the correction for the cell's size, mostly for the ions' polarisation beyond it. The motion and its forces are only those within the cell. By the forces that set off that motion, the phonons' mean energy is 68 meV, and so the Huang–Rhys factor is 18. That makes the band 0.67 eV wide at half its height in the cold, and 0.72 eV at 300 K. The two states' parabolas cross 0.97 eV up, which is the classical barrier to capture without light. Any error in HSE06's gap passes into these energies.", "No run was made at a negative charge, since the search stops where PBEsol shows no level of the defect's own for more electrons, so such a state isn't ruled out."]}, "run_times": {"this_property": ["Our DFT code, r²SCAN single point (28 atoms, 24 k-points): 15 s on 4 vCPUs (AMD EPYC).", "Our DFT code, HSE06 single point with band energies (28 atoms, 18 k-points, bands at 3 k-points): 3.5 min on 16 vCPUs (AMD EPYC).", "Our DFT code, r²SCAN single point with band energies (28 atoms, 48 k-points, bands at 4 k-points): 10 s on 16 vCPUs (AMD EPYC).", "Our DFT code, r²SCAN DFPT Γ-point phonons, permittivity and Born charges with their ground state (28 atoms, 24 k-points): 32 min on 16 vCPUs (Intel Xeon).", "pydefect, finite-size charge corrections, 10 runs: 2 to 3 s each on 4 vCPUs, summing to 22 s.", "Its runs, timed or not, include those on the perfect crystal, and any on an element, but not those behind its hull of competing phases."]}}